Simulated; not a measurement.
{"subject": "Diffusion of Sb along the Σ3 (111)[1-10] symmetric tilt boundary of Cu (fcc)", "series": ["Solutes and the host's own atoms diffusing along the Σ3 (111)[1-10] symmetric tilt boundary of Cu (fcc), in which the moving element changes", "Diffusion of Sb along grain boundaries of Cu (fcc), in which the boundary changes", "Diffusion of Sb along the Σ3 (111)[1-10] symmetric tilt boundary of metals, in which the host changes"], "method": "Plane-wave PAW r²SCAN, at a cutoff of 450 eV, with no spin–orbit coupling, zero-point energy, tunnelling or entropy. The periodic cell has 144 sites and one defect, 8.8 Å from its images. Its size is fixed, as are the atoms at its second boundary, 12.4 Å away. The perfect crystal's cell has 108 sites, and meshes that are about as dense. A learned potential proposed the defect's forms and the hops between them, some of several atoms at once, within about 4.5 Å of the boundary. An optimiser of ours then relaxed on r²SCAN's forces the forms that might be lowest, and the forms and saddles of the lowest routes, aiming at 0.03 eV/Å, on 6 k-points and with a Gaussian smearing of 0.25 eV. Those runs had no spin. Hops in which atoms pass from site to site in a ring round the cell were left out. Each relaxed hop was traced from end to end, in steps that move no atom by more than about 1 Å, so a short one may have no points but its ends and its top. No frequencies were calculated. Each energy is a single point on 35 k-points, with a search for lower electronic states, extrapolated from a smearing of 0.15 eV. There the program solves a few k-points and interpolates to the rest, and the search's trials take a coarser mesh. The other methods are such single points on r²SCAN's deciding structures, on 35 k-points, scaled to their own volume of Cu: PBEsol (360 eV, lengths × 0.9964) and RPBE (360 eV, lengths × 1.0269). Lengths, charges and moments are r²SCAN's. A route is a chain of hops that carries Sb on without end, at least partly along the named direction, and its migration barrier is its highest point over that defect's lowest form. A guest and its vacancy or extra atom travel together, within about half the cell's width, so routes on which they part are left out. Each activation energy counts from the lowest state in its own cell, so where the boundary binds the mover it can have a higher one than the crystal and still carry more. An activation energy adds the cost of forming that defect from the lowest state of Sb in the same cell, with the host's atoms taken from or given to the perfect crystal.", "known_errors": "In random cases without a gap, a second search, twice as hard and on another potential, changed the easiest direction's value by 0.03 eV on average (2% of the mean value), and by over 0.1 eV in 4 of 32, and the other direction's by 0.02 eV on average (1% of the mean value), and by over 0.1 eV in 3 of 32. In tests, mostly of metals' grain boundaries, a new search in a cell of about twice the area changed the easiest direction's value by 0.15 eV on average (8% of the mean value), and by over 0.1 eV in 7 of 12, and the other direction's by 0.13 eV on average (6% of the mean value), and by over 0.1 eV in 3 of 11. One ordered boundary or interface at 0 K isn't a real one, which is more disordered and has many routes.", "lab_check": "This sort missed its lab check, of activation energies in metals. Differences between guests in one metal were off by 0.41 eV, or 148% of their measured size. Differences between metals' self-diffusion were off by 0.50 eV, or 54% of their measured size. Most guests' measurements are of the triple product, which includes segregation, and were compared with the route's top over the guest in the perfect crystal. The median of three of our higher-energy boundaries stood for a polycrystal. Each was taken in its easiest direction, though a real polycrystal needs the harder ones too.", "clean_boundary": {"method": "r²SCAN", "crystal": "fcc", "sigma": 3, "disorientation_deg": 60.0, "energy_J_m2": 0.024, "excess_volume_A": -0.0, "work_of_separation_J_m2": 3.15, "roomiest_hole_radius_A": 1.79, "roomiest_hole_radius_in_the_bulk_A": 1.79, "repeat_in_coincidence_cells": 1, "found_by": "A search of 3,379 trials on interatomic potentials, ranked by the learned PET-MAD, varied the grains' slide, the boundary's number of atoms and its repeat, at the crystal's composition. r²SCAN relaxed the lowest candidates, and this is the lowest of those that ended soundly, or the simplest that ties with it."}, "in_the_perfect_crystal": [{"defect": "Sb on a site", "searched": {"PET-MAD": {"starts": 5, "forms": 1}, "r²SCAN": {"forms": 1}}, "forms": [{"form": "A", "Sb": {"neighbours_A": {"Cu": [2.62, 2.62, 2.62, 2.62, 2.62, 2.62, 2.62, 2.62, 2.62, 2.62, 2.62, 2.62]}, "next_atom_beyond_those_A": 3.6, "Voronoi_volume_A3": 12.7, "from_the_nearest_Cu_site_A": 0.0, "Bader_charge_e": 0.09}, "over_the_lowest_form_eV": {"r²SCAN": 0.0}}], "lowest_form_over_the_lowest_state_of_Sb_here_eV": {"r²SCAN": 0.0, "PBEsol": 0.0, "RPBE": 0.0}}, {"defect": "Sb in place of Cu, with one Cu vacancy", "searched": {"PET-MAD": {"starts": 20, "forms": 5, "paths": 9}, "r²SCAN": {"forms": 2, "paths": 2, "further_tops_looked_at": 1}}, "forms": [{"form": "A", "Sb": {"neighbours_A": {"Cu": [2.56, 2.56, 2.56, 2.56, 2.61, 2.61, 2.68, 2.68, 2.69, 2.69, 2.72]}, "next_atom_beyond_those_A": 3.44, "Voronoi_volume_A3": 14.0, "from_the_nearest_Cu_site_A": 0.18, "Bader_charge_e": 0.09}, "emptiest_Cu_site_before_it_was_emptied": {"neighbours_A": {"Cu": [2.53, 2.53, 2.53, 2.53, 2.53, 2.53, 2.53, 2.53, 2.53, 2.53, 2.53, 2.53]}, "next_atom_beyond_those_A": 3.58, "Voronoi_volume_A3": 11.4}, "nearest_atom_to_that_site_now_A": 2.34, "Sb_to_that_A": 2.34, "over_the_lowest_form_eV": {"r²SCAN": 0.0}}, {"form": "B", "Sb": {"neighbours_A": {"Cu": [2.61, 2.62, 2.62, 2.62, 2.62, 2.62, 2.62, 2.63, 2.63, 2.63, 2.63, 2.63]}, "next_atom_beyond_those_A": 3.58, "Voronoi_volume_A3": 12.8, "from_the_nearest_Cu_site_A": 0.02, "Bader_charge_e": 0.09}, "emptiest_Cu_site_before_it_was_emptied": {"neighbours_A": {"Cu": [2.53, 2.53, 2.53, 2.53, 2.53, 2.53, 2.53, 2.53, 2.53, 2.53, 2.53, 2.53]}, "next_atom_beyond_those_A": 3.58, "Voronoi_volume_A3": 11.4}, "nearest_atom_to_that_site_now_A": 2.43, "Sb_to_that_A": 4.36, "over_the_lowest_form_eV": {"r²SCAN": 0.42}}], "lowest_form_over_the_lowest_state_of_Sb_here_eV": {"r²SCAN": 0.73, "PBEsol": 0.84, "RPBE": 0.65}, "main_hops": [{"hop": 1, "between_forms": ["A", "A"], "atoms_that_move_A": [["Sb", 2.16]], "Sb_at_the_top": {"neighbours_A": {"Cu": [2.45, 2.45, 2.45, 2.45, 2.8, 2.8, 2.8, 2.8]}, "next_atom_beyond_those_A": 3.33, "Voronoi_volume_A3": 15.6, "Bader_charge_e": 0.16}, "top_over_its_two_ends_eV": {"r²SCAN": [0.56, 0.56]}, "top_over_the_lowest_form_eV": {"r²SCAN": 0.56}}, {"hop": 2, "between_forms": ["A", "B"], "atoms_that_move_A": [["Cu", 2.42]], "Cu_at_the_top": {"neighbours_A": {"Cu": [2.33, 2.34, 2.35, 2.36]}, "next_atom_beyond_those_A": 2.7, "Voronoi_volume_A3": 14.5, "Bader_charge_e": 0.08}, "top_over_its_two_ends_eV": {"r²SCAN": [0.89, 0.48]}, "top_over_the_lowest_form_eV": {"r²SCAN": 0.89}}], "lowest_route_in_any_direction": {"hops_in_a_repeat": 7, "repeat_A": 2.53, "highest_hop": 2, "migration_barrier_eV": {"r²SCAN": 0.89, "PBEsol": 0.89, "RPBE": 0.76}}}, {"defect": "Sb as an interstitial, or on a site beside an interstitial Cu atom", "not_calculated": "The learned potential put this defect's forms, and any routes that it found, over 1 eV above another's."}], "at_the_boundary": [{"defect": "Sb on a site", "searched": {"PET-MAD": {"starts": 15, "forms": 3}, "r²SCAN": {"forms": 3}}, "forms": [{"form": "A", "Sb": {"height_A": 0.0, "neighbours_A": {"Cu": [2.61, 2.61, 2.61, 2.61, 2.61, 2.61, 2.63, 2.63, 2.63, 2.63, 2.63, 2.63]}, "next_atom_beyond_those_A": 3.59, "Voronoi_volume_A3": 12.7, "from_the_nearest_Cu_site_A": 0.02, "Bader_charge_e": 0.08}, "over_the_lowest_form_eV": {"r²SCAN": 0.0}}, {"form": "B", "Sb": {"height_A": 2.05, "neighbours_A": {"Cu": [2.6, 2.6, 2.6, 2.61, 2.61, 2.61, 2.62, 2.63, 2.63, 2.63, 2.63, 2.63]}, "next_atom_beyond_those_A": 3.59, "Voronoi_volume_A3": 12.7, "from_the_nearest_Cu_site_A": 0.02, "Bader_charge_e": 0.09}, "over_the_lowest_form_eV": {"r²SCAN": 0.02}}, {"form": "C", "Sb": {"height_A": 4.11, "neighbours_A": {"Cu": [2.6, 2.6, 2.6, 2.61, 2.61, 2.61, 2.62, 2.63, 2.63, 2.63, 2.63, 2.63]}, "next_atom_beyond_those_A": 3.59, "Voronoi_volume_A3": 12.7, "from_the_nearest_Cu_site_A": 0.02, "Bader_charge_e": 0.09}, "over_the_lowest_form_eV": {"r²SCAN": 0.08}}], "lowest_form_over_the_lowest_state_of_Sb_here_eV": {"r²SCAN": 0.0, "PBEsol": 0.0, "RPBE": 0.0}}, {"defect": "Sb in place of Cu, with one Cu vacancy", "searched": {"PET-MAD": {"starts": 59, "forms": 27, "paths": 99}, "r²SCAN": {"forms": 8, "paths": 3, "further_tops_looked_at": 13}}, "forms": [{"form": "A", "Sb": {"height_A": 0.16, "neighbours_A": {"Cu": [2.55, 2.55, 2.57, 2.57, 2.61, 2.61, 2.67, 2.67, 2.69, 2.72, 2.73]}, "next_atom_beyond_those_A": 3.42, "Voronoi_volume_A3": 14.0, "from_the_nearest_Cu_site_A": 0.2, "Bader_charge_e": 0.09}, "emptiest_Cu_site_before_it_was_emptied": {"height_A": 2.07, "neighbours_A": {"Cu": [2.53, 2.53, 2.53, 2.53, 2.53, 2.53, 2.53, 2.53, 2.53, 2.53, 2.53, 2.53]}, "next_atom_beyond_those_A": 3.57, "Voronoi_volume_A3": 11.4}, "nearest_atom_to_that_site_now_A": 2.33, "Sb_to_that_A": 2.33, "over_the_lowest_form_eV": {"r²SCAN": 0.0}}, {"form": "B", "Sb": {"height_A": 0.0, "neighbours_A": {"Cu": [2.55, 2.56, 2.57, 2.57, 2.62, 2.62, 2.68, 2.68, 2.68, 2.68, 2.7]}, "next_atom_beyond_those_A": 3.46, "Voronoi_volume_A3": 14.0, "from_the_nearest_Cu_site_A": 0.15, "Bader_charge_e": 0.09}, "emptiest_Cu_site_before_it_was_emptied": {"height_A": 0.0, "neighbours_A": {"Cu": [2.53, 2.53, 2.53, 2.53, 2.53, 2.53, 2.53, 2.53, 2.53, 2.53, 2.53, 2.53]}, "next_atom_beyond_those_A": 3.58, "Voronoi_volume_A3": 11.4}, "nearest_atom_to_that_site_now_A": 2.38, "Sb_to_that_A": 2.38, "over_the_lowest_form_eV": {"r²SCAN": 0.01}}, {"form": "C", "Sb": {"height_A": 1.89, "neighbours_A": {"Cu": [2.55, 2.55, 2.56, 2.57, 2.61, 2.61, 2.67, 2.67, 2.7, 2.7, 2.73]}, "next_atom_beyond_those_A": 3.42, "Voronoi_volume_A3": 14.0, "from_the_nearest_Cu_site_A": 0.21, "Bader_charge_e": 0.1}, "emptiest_Cu_site_before_it_was_emptied": {"height_A": 0.0, "neighbours_A": {"Cu": [2.53, 2.53, 2.53, 2.53, 2.53, 2.53, 2.53, 2.53, 2.53, 2.53, 2.53, 2.53]}, "next_atom_beyond_those_A": 3.58, "Voronoi_volume_A3": 11.4}, "nearest_atom_to_that_site_now_A": 2.32, "Sb_to_that_A": 2.32, "over_the_lowest_form_eV": {"r²SCAN": 0.03}}, {"form": "D", "Sb": {"height_A": 0.0, "neighbours_A": {"Cu": [2.6, 2.61, 2.62, 2.62, 2.62, 2.62, 2.62, 2.63, 2.63, 2.63, 2.63, 2.63]}, "next_atom_beyond_those_A": 3.58, "Voronoi_volume_A3": 12.7, "from_the_nearest_Cu_site_A": 0.02, "Bader_charge_e": 0.09}, "emptiest_Cu_site_before_it_was_emptied": {"height_A": 0.0, "neighbours_A": {"Cu": [2.53, 2.53, 2.53, 2.53, 2.53, 2.53, 2.53, 2.53, 2.53, 2.53, 2.53, 2.53]}, "next_atom_beyond_those_A": 3.58, "Voronoi_volume_A3": 11.4}, "nearest_atom_to_that_site_now_A": 2.42, "Sb_to_that_A": 4.37, "over_the_lowest_form_eV": {"r²SCAN": 0.45}}], "lowest_form_over_the_lowest_state_of_Sb_here_eV": {"r²SCAN": 0.71, "PBEsol": 0.82, "RPBE": 0.63}, "main_hops": [{"hop": 1, "between_forms": ["B", "B"], "atoms_that_move_A": [["Sb", 2.22]], "Sb_at_the_top": {"height_A": 0.0, "neighbours_A": {"Cu": [2.39, 2.47, 2.47, 2.47, 2.76, 2.76, 2.77, 2.77]}, "next_atom_beyond_those_A": 3.26, "Voronoi_volume_A3": 15.5, "Bader_charge_e": 0.17}, "top_over_its_two_ends_eV": {"r²SCAN": [0.63, 0.63]}, "top_over_the_lowest_form_eV": {"r²SCAN": 0.64}}, {"hop": 2, "between_forms": ["B", "B"], "atoms_that_move_A": [["Cu", 2.64]], "Cu_at_the_top": {"height_A": 0.0, "neighbours_A": {"Cu": [2.22, 2.45, 2.45, 2.63, 2.63, 2.63, 2.64], "Sb": [2.45]}, "next_atom_beyond_those_A": 3.1, "Voronoi_volume_A3": 14.5, "Bader_charge_e": 0.04}, "top_over_its_two_ends_eV": {"r²SCAN": [0.83, 0.83]}, "top_over_the_lowest_form_eV": {"r²SCAN": 0.84}}, {"hop": 3, "between_forms": ["B", "D"], "atoms_that_move_A": [["Cu", 2.41]], "Cu_at_the_top": {"height_A": 0.0, "neighbours_A": {"Cu": [2.26, 2.37, 2.37, 2.39, 2.65, 2.65, 2.73, 2.73]}, "next_atom_beyond_those_A": 3.14, "Voronoi_volume_A3": 14.4, "Bader_charge_e": 0.06}, "top_over_its_two_ends_eV": {"r²SCAN": [0.88, 0.44]}, "top_over_the_lowest_form_eV": {"r²SCAN": 0.89}}], "lowest_route_along_[1-10]": {"hops_in_a_repeat": 5, "repeat_A": {"[1-10]": 1.26, "[11-2]": 2.19}, "highest_hop": 3, "migration_barrier_eV": {"r²SCAN": 0.89, "PBEsol": 0.89, "RPBE": 0.75}}, "lowest_route_along_[11-2]": {"hops_in_a_repeat": 5, "repeat_A": {"[1-10]": 1.26, "[11-2]": 2.19}, "highest_hop": 3, "migration_barrier_eV": {"r²SCAN": 0.89, "PBEsol": 0.89, "RPBE": 0.75}}}, {"defect": "Sb as an interstitial, or on a site beside an interstitial Cu atom", "not_calculated": "The learned potential put this defect's forms, and any routes that it found, over 1 eV above another's."}], "result": {"in the perfect crystal": {"carried_in_r²SCAN_by": "Sb in place of Cu, with one Cu vacancy", "activation_energy_eV": {"r²SCAN": 1.63, "PBEsol": 1.73, "RPBE": 1.41}}, "along [1-10]": {"carried_in_r²SCAN_by": "Sb in place of Cu, with one Cu vacancy", "activation_energy_eV": {"r²SCAN": 1.6, "PBEsol": 1.71, "RPBE": 1.38}}, "along [11-2]": {"carried_in_r²SCAN_by": "Sb in place of Cu, with one Cu vacancy", "activation_energy_eV": {"r²SCAN": 1.6, "PBEsol": 1.71, "RPBE": 1.38}}, "segregation_energy_eV_negative_if_bound": {"r²SCAN": 0.0, "PBEsol": 0.0, "RPBE": 0.01}, "easiest_top_over_the_lowest_state_in_the_perfect_crystal_eV": {"r²SCAN": 1.6, "PBEsol": 1.71, "RPBE": 1.39}, "easiest_direction_less_the_perfect_crystal_eV": {"r²SCAN": -0.03, "PBEsol": -0.03, "RPBE": -0.03}, "with_the_segregation_energy_counted": {"about": "That difference plus the segregation energy is the change in the activation energy of the flux of Sb, while it's dilute and in equilibrium with the perfect crystal. A strongly bound one soon fills its sites, and then gains less."}, "log10_rates": {"about": "The common logarithm of (kT/h) exp(−E/kT), per second, with that activation energy as E. The prefactor is assumed, and entropies and correlation are left out, so it may be off by a few powers of ten.", "at_100_C": {"easiest direction": {"r²SCAN": -8.7, "PBEsol": -10.2, "RPBE": -5.7, "spread": 4.5}, "perfect crystal": {"r²SCAN": -9.1, "PBEsol": -10.5, "RPBE": -6.2, "spread": 4.3}}, "at_400_C": {"easiest direction": {"r²SCAN": 1.2, "PBEsol": 0.3, "RPBE": 2.8, "spread": 2.5}, "perfect crystal": {"r²SCAN": 0.9, "PBEsol": 0.2, "RPBE": 2.6, "spread": 2.4}}}}, "structures": {"of": "Sb in place of Cu, with one Cu vacancy, at the boundary, relaxed in r²SCAN", "cell_A": [[7.5851, -4.3793, 0.0], [7.5851, 4.3793, 0.0], [0.0, 0.0, 24.7719]], "boundary_at_z_A": 12.39, "symbols": "Cu Cu Cu Cu Cu Cu Cu Cu Cu Cu Cu Cu Cu Cu Cu Cu Cu Cu Cu Cu Cu Cu Cu Cu Cu Cu Cu Cu Cu Cu Cu Cu Cu Cu Cu Cu Cu Cu Cu Cu Cu Cu Cu Cu Cu Cu Cu Cu Cu Cu Cu Cu Cu Cu Cu Cu Cu Cu Cu Cu Cu Cu Cu Cu Cu Cu Cu Cu Cu Cu Cu Cu Cu Cu Cu Cu Cu Cu Cu Cu Cu Cu Cu Cu Cu Cu Cu Cu Cu Cu Cu Cu Cu Cu Cu Cu Cu Cu Cu Cu Cu Cu Cu Cu Cu Cu Cu Cu Cu Cu Cu Cu Cu Cu Cu Cu Cu Cu Cu Cu Cu Cu Cu Cu Cu Cu Cu Cu Cu Cu Cu Cu Cu Cu Cu Cu Cu Cu Cu Cu Cu Cu Sb", "lowest_form_A": [[1.26, 0.0, 0.0], [3.79, -0.0, 0.0], [5.06, 2.19, 0.0], [5.06, -2.19, 0.0], [6.32, -0.0, 0.0], [7.58, 2.19, 0.0], [7.58, -2.19, 0.0], [8.85, 0.0, 0.0], [10.11, 2.19, 0.0], [10.11, -2.19, 0.0], [11.38, -0.0, 0.0], [13.91, -0.0, 0.0], [1.26, 1.46, 2.06], [2.52, 0.73, 4.12], [1.24, -0.01, 6.18], [1.25, 1.44, 8.24], [2.58, 0.76, 14.51], [1.28, 1.47, 16.54], [1.28, 0.01, 18.6], [2.54, 0.74, 20.65], [1.27, 1.46, 22.71], [3.79, 1.46, 2.07], [5.04, 0.72, 4.13], [3.77, -0.0, 6.19], [3.76, 1.45, 8.28], [5.02, 0.74, 10.31], [3.9, 0.02, 12.4], [5.09, 0.76, 14.48], [3.82, 1.48, 16.54], [3.8, 0.01, 18.59], [5.06, 0.74, 20.65], [3.8, 1.46, 22.71], [5.05, 3.65, 2.06], [6.3, 2.91, 4.12], [5.04, 2.18, 6.19], [5.03, 3.64, 8.25], [6.28, 2.91, 10.3], [5.07, 2.21, 12.39], [6.34, 2.94, 14.47], [5.08, 3.67, 16.53], [5.07, 2.2, 18.59], [6.33, 2.93, 20.65], [5.06, 3.65, 22.71], [5.05, -0.73, 2.06], [6.31, -1.46, 4.12], [5.03, -2.19, 6.18], [5.02, -0.72, 8.25], [6.28, -1.45, 10.3], [5.06, -2.17, 12.38], [6.33, -1.44, 14.46], [5.07, -0.71, 16.53], [5.07, -2.18, 18.59], [6.33, -1.45, 20.65], [5.06, -0.72, 22.71], [6.31, 1.46, 2.06], [7.57, 0.72, 4.12], [6.31, -0.01, 6.19], [6.3, 1.45, 8.25], [7.56, 0.7, 10.3], [6.33, 0.02, 12.38], [7.6, 0.74, 14.46], [6.34, 1.48, 16.53], [6.33, 0.01, 18.59], [7.59, 0.74, 20.65], [6.32, 1.46, 22.71], [7.58, 3.65, 2.06], [8.83, 2.92, 4.12], [7.56, 2.18, 6.17], [7.55, 3.64, 8.21], [8.81, 2.85, 10.21], [7.57, 2.16, 12.38], [8.86, 2.92, 14.48], [7.6, 3.66, 16.53], [7.6, 2.2, 18.59], [8.86, 2.93, 20.65], [7.59, 3.65, 22.71], [7.58, -0.73, 2.06], [8.84, -1.47, 4.12], [7.56, -2.2, 6.17], [7.57, -0.76, 8.24], [8.84, -1.49, 10.3], [7.55, -2.11, 12.37], [8.86, -1.44, 14.48], [7.59, -0.72, 16.53], [7.6, -2.18, 18.59], [8.86, -1.45, 20.65], [7.59, -0.73, 22.71], [8.84, 1.46, 2.06], [10.1, 0.72, 4.12], [8.83, -0.01, 6.18], [8.82, 1.44, 8.22], [10.09, 0.7, 10.3], [8.85, 0.02, 12.38], [10.13, 0.74, 14.46], [8.86, 1.47, 16.53], [8.86, 0.01, 18.59], [10.12, 0.74, 20.65], [8.85, 1.46, 22.71], [10.11, 3.65, 2.06], [11.36, 2.92, 4.12], [10.09, 2.19, 6.17], [10.08, 3.66, 8.24], [11.34, 2.95, 10.3], [10.16, 2.14, 12.37], [11.4, 2.93, 14.48], [10.13, 3.66, 16.54], [10.12, 2.2, 18.59], [11.38, 2.93, 20.65], [10.12, 3.65, 22.71], [10.11, -0.73, 2.06], [11.36, -1.46, 4.13], [10.1, -2.2, 6.19], [10.09, -0.75, 8.25], [11.36, -1.48, 10.31], [10.17, -2.09, 12.4], [11.41, -1.43, 14.48], [10.13, -0.72, 16.53], [10.12, -2.18, 18.59], [11.38, -1.45, 20.65], [10.12, -0.73, 22.71], [11.37, 1.46, 2.06], [12.62, 0.73, 4.12], [11.36, 0.0, 6.19], [11.34, 1.47, 8.24], [12.6, 0.74, 10.3], [11.39, 0.02, 12.38], [12.65, 0.75, 14.46], [11.39, 1.47, 16.53], [11.39, 0.01, 18.59], [12.65, 0.74, 20.65], [11.38, 1.46, 22.71], [13.9, 1.46, 2.06], [15.16, 0.72, 4.12], [13.88, -0.01, 6.17], [13.86, 1.46, 8.22], [15.08, 0.75, 10.21], [13.86, 0.02, 12.38], [15.17, 0.76, 14.48], [13.92, 1.48, 16.53], [13.92, 0.01, 18.59], [15.18, 0.74, 20.65], [13.91, 1.46, 22.71], [1.35, 0.06, 12.22]], "top_of_the_easiest_route_A": [[1.26, 0.0, 0.0], [3.79, 0.0, 0.0], [5.06, 2.19, 0.0], [5.06, -2.19, 0.0], [6.32, 0.0, 0.0], [7.58, 2.19, 0.0], [7.58, -2.19, 0.0], [8.85, 0.0, 0.0], [10.11, 2.19, 0.0], [10.11, -2.19, 0.0], [11.38, 0.0, 0.0], [13.91, 0.0, 0.0], [1.26, 1.46, 2.06], [2.53, 0.73, 4.11], [1.25, 0.01, 6.15], [1.25, 1.46, 8.22], [2.58, 0.77, 10.22], [2.58, 0.77, 14.56], [1.26, 1.46, 16.56], [1.25, 0.0, 18.62], [2.53, 0.73, 20.66], [1.26, 1.46, 22.71], [3.79, 1.46, 2.06], [5.06, 0.74, 4.12], [3.79, 0.01, 6.17], [3.81, 1.47, 8.23], [5.05, 0.71, 10.36], [5.05, 0.71, 14.41], [3.81, 1.48, 16.54], [3.79, 0.01, 18.6], [5.06, 0.74, 20.65], [3.79, 1.46, 22.71], [5.06, 3.65, 2.06], [6.32, 2.92, 4.12], [5.06, 2.2, 6.18], [5.06, 3.67, 8.24], [6.31, 2.93, 10.31], [5.08, 2.18, 12.39], [6.31, 2.93, 14.46], [5.06, 3.67, 16.53], [5.06, 2.2, 18.59], [6.32, 2.92, 20.65], [5.06, 3.65, 22.71], [5.06, -0.73, 2.06], [6.32, -1.45, 4.12], [5.05, -2.18, 6.18], [5.05, -0.71, 8.25], [6.26, -1.43, 10.36], [4.51, -0.9, 12.39], [6.26, -1.43, 14.41], [5.05, -0.71, 16.52], [5.05, -2.18, 18.59], [6.32, -1.45, 20.65], [5.05, -0.73, 22.71], [6.32, 1.46, 2.06], [7.58, 0.73, 4.12], [6.32, 0.01, 6.19], [6.32, 1.47, 8.26], [7.6, 0.74, 10.29], [6.52, 0.13, 12.39], [7.6, 0.74, 14.48], [6.32, 1.47, 16.52], [6.32, 0.01, 18.58], [7.58, 0.73, 20.65], [6.32, 1.46, 22.71], [7.58, 3.65, 2.06], [8.85, 2.92, 4.11], [7.58, 2.19, 6.17], [7.57, 3.66, 8.22], [8.85, 2.9, 10.23], [7.61, 2.22, 12.39], [8.85, 2.9, 14.54], [7.58, 3.66, 16.55], [7.58, 2.19, 18.6], [8.84, 2.92, 20.66], [7.58, 3.65, 22.71], [7.58, -0.73, 2.06], [8.85, -1.46, 4.12], [7.58, -2.18, 6.18], [7.57, -0.73, 8.26], [8.83, -1.46, 10.31], [7.5, -2.12, 12.39], [8.83, -1.46, 14.47], [7.57, -0.73, 16.52], [7.58, -2.18, 18.6], [8.85, -1.46, 20.65], [7.58, -0.73, 22.71], [8.85, 1.46, 2.06], [10.11, 0.73, 4.12], [8.84, -0.0, 6.18], [8.85, 1.45, 8.22], [10.12, 0.71, 10.29], [8.91, -0.01, 12.39], [10.12, 0.71, 14.48], [8.85, 1.45, 16.56], [8.84, -0.0, 18.59], [10.11, 0.73, 20.66], [8.85, 1.46, 22.71], [10.11, 3.65, 2.06], [11.38, 2.92, 4.12], [10.11, 2.19, 6.16], [10.1, 3.66, 8.19], [11.33, 2.89, 10.22], [10.15, 2.08, 12.39], [11.34, 2.89, 14.56], [10.1, 3.66, 16.58], [10.11, 2.19, 18.61], [11.37, 2.92, 20.66], [10.11, 3.65, 22.71], [10.11, -0.73, 2.06], [11.38, -1.46, 4.12], [10.11, -2.19, 6.17], [10.11, -0.74, 8.24], [11.4, -1.44, 10.3], [10.2, -2.11, 12.39], [11.4, -1.44, 14.47], [10.11, -0.74, 16.53], [10.11, -2.19, 18.6], [11.38, -1.46, 20.65], [10.11, -0.73, 22.71], [11.37, 1.46, 2.06], [12.64, 0.74, 4.12], [11.37, -0.0, 6.18], [11.36, 1.45, 8.22], [12.63, 0.77, 10.33], [11.44, 0.02, 12.39], [12.63, 0.77, 14.44], [11.36, 1.45, 16.56], [11.37, -0.0, 18.6], [12.64, 0.74, 20.65], [11.37, 1.46, 22.71], [13.9, 1.46, 2.06], [15.16, 0.74, 4.11], [13.9, 0.01, 6.18], [13.89, 1.48, 8.25], [15.12, 0.76, 10.26], [13.88, 0.05, 12.39], [15.12, 0.76, 14.51], [13.89, 1.48, 16.52], [13.9, 0.01, 18.59], [15.16, 0.74, 20.66], [13.9, 1.46, 22.71], [1.42, 0.04, 12.39]]}, "run_times": ["search for forms and paths on the learned potential PET-MAD, 15 runs (107 to 144 atoms): 2 to 4,158 s each on 8 vCPUs (AMD EPYC, Intel Xeon).", "search for forms and paths on the learned potential PET-MAD, 2 runs (143 to 145 atoms): 302 to 6,624 s each on 16 vCPUs (AMD EPYC, Intel Xeon).", "force constants on the learned potential PET-MAD, from which DFT's optimiser starts, 7 runs (143 to 144 atoms): 38 to 94 s each on 8 vCPUs (AMD EPYC, Intel Xeon).", "r²SCAN relaxations of forms, paths and saddles in the DFT code, 10 runs (143 to 144 atoms): 9 to 85 s each on one H100.", "r²SCAN single point, with a search for lower electronic states, in the DFT code, 10 runs (143 to 144 atoms): 46 to 64 s each on one H100.", "PBEsol stresses of the perfect crystal, for its lattice, in the DFT code (1 atoms): 4 s on 16 vCPUs (AMD EPYC).", "PBEsol single point, with a search for lower electronic states, in the DFT code, 6 runs (143 to 144 atoms): 23 to 28 s each on one H100.", "RPBE stresses of the perfect crystal, for its lattice, in the DFT code (1 atoms): 5 s on 16 vCPUs (AMD EPYC).", "RPBE single point, with a search for lower electronic states, in the DFT code, 6 runs (143 to 144 atoms): 25 to 34 s each on one H100.", "r²SCAN single point, with a search for lower electronic states, in the DFT code, 6 runs (107 to 144 atoms): 357 to 880 s each on 16 vCPUs (AMD EPYC, Intel Xeon).", "PBEsol single point, with a search for lower electronic states, in the DFT code (144 atoms): 567 s on 16 vCPUs (AMD EPYC).", "RPBE single point, with a search for lower electronic states, in the DFT code (144 atoms): 441 s on 16 vCPUs (AMD EPYC).", "r²SCAN relaxations of forms, paths and saddles in the DFT code, 5 runs (107 to 108 atoms): 113 to 264 s each on 8 vCPUs (AMD EPYC, Intel Xeon).", "r²SCAN single point, with a search for lower electronic states, in the DFT code (108 atoms): 29 s on one H200.", "PBEsol single point, with a search for lower electronic states, in the DFT code, 4 runs (107 to 108 atoms): 311 to 496 s each on 8 vCPUs (AMD EPYC).", "RPBE single point, with a search for lower electronic states, in the DFT code, 4 runs (107 to 108 atoms): 311 to 351 s each on 8 vCPUs (AMD EPYC)."]}